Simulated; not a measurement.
{"formula": "ZnSnAs2", "space_group": "I-42d", "property": "a calculation that gave no result", "of": "the gap in a hybrid whose share of exact exchange follows the crystal's screening", "method": {"name": "a dielectric-dependent hybrid, starting from the crystal as relaxed in r²SCAN+rVV10", "program": "dft", "in_general": "DD-r²SCANH is r²SCAN with a share 1/ε∞ of exact exchange at every range. Elements beyond Ni bring spin–orbit coupling, except beside some lanthanides. Zero-point motion, narrowing wide gaps by up to 1 eV, is omitted. Allowing for both, over 39 solids (Riemelmoser et al., 2026, Nat. Commun. 17, 8323) its mean error was 0.1 eV for gaps under 4.5 eV and 0.4 above. HSE06 rivals it only below 2 eV. The DFT code gives the permittivity and the levels, and our own scripts find the band edges among them."}, "notes": ["Its times may leave out other runs that it had begun."], "structure": {"cell": {"a": 5.84, "c": 11.715}, "sites": [["Zn", "4a", 0, 0, 0], ["Sn", "4b", 0, 0, 0.5], ["As", "8d", 0.2262, 0.25, 0.125]], "relaxed_in": "r²SCAN+rVV10", "starting_structure": "a measured one from the Crystallography Open Database"}, "notes_on_the_results": {"notes": ["The permittivity in r²SCAN didn't converge, so there is no share of exact exchange to take from it. Its last run gave 13.7 on average, which can't be trusted."]}, "run_times": {"this_calculation": ["r²SCAN DFPT permittivity and Born charges with their ground state, 2 runs (8 atoms): 29 min (200 k-points, 7,488-point non-uniform k-mesh for the field's response in a reduced basis) and 57 min (800 k-points, 13,600-point non-uniform k-mesh for the field's response in a reduced basis) on 32 vCPUs (AMD EPYC)."]}}